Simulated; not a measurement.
{"formula": "SrCa", "space_group": "P4/mmm", "property": "electric field gradients and quadrupole couplings", "method": {"name": "r²SCAN", "program": "dft", "known_error": "In our tests on 74 crystals, 83 quadrupole couplings of various elements lay typically 10% from the measured ones, and within 25% four times in five, though small ones can be far off."}, "notes": ["The gradients are for atoms at rest. Vzz is the tensor's principal value of largest size. A coupling is the size of eQVzz/h, for the isotope's tabulated quadrupole moment Q (Stone, IAEA, INDC(NDS)-0833, 2021)."], "caution": "Some of these results are doubtful; see the notes after them.", "structure": {"cell": {"a": 4.13, "c": 5.817}, "sites": [["Sr", "1a", 0, 0, 0], ["Ca", "1d", 0.5, 0.5, 0.5]], "relaxed_in": "r²SCAN", "starting_structure": "a calculated one from the Alexandria database"}, "values": {"sites": {"Sr": {"Vzz_1e21_V_per_m2": -0.75, "asymmetry": 0.0, "isotope": "87Sr", "quadrupole_coupling_size_MHz": 5.52, "highest_NQR_line_MHz": 0.921}, "Ca": {"Vzz_1e21_V_per_m2": 0.1, "asymmetry": 0.0, "Vzz_axis": "along c", "isotope": "43Ca", "quadrupole_coupling_size_MHz": 0.098, "highest_NQR_line_MHz": 0.021}}}, "ground_state": {"method": "r²SCAN", "program": "dft", "energy_above_hull_meV_per_atom": 29, "magnetic_order": "none"}, "notes_on_the_results": {"notes": ["At Sr, a coarser mesh of k-points may change the gradient by up to a quarter, or by 0.04 × 10²¹ V/m² where it is small."]}, "run_times": {"this_property": ["r²SCAN single point with electric field gradients, 2 runs (2 atoms): 10 s (3,920 k-points) and 22 s (10,108 k-points) on 4 vCPUs (AMD EPYC)."]}}